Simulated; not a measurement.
{"formula": "K3In3SnS8", "space_group": "R-3m", "property": "electric field gradients and quadrupole couplings", "method": {"name": "r²SCAN+rVV10", "program": "dft", "known_error": "In our tests on 74 crystals, 83 quadrupole couplings of various elements lay typically 10% from the measured ones, and within 25% four times in five, though small ones can be far off."}, "notes": ["The gradients are for atoms at rest. Vzz is the tensor's principal value of largest size. A coupling is the size of eQVzz/h, for the isotope's tabulated quadrupole moment Q (Stone, IAEA, INDC(NDS)-0833, 2021). A site's number counts its element's sites in the structure's order.", "Spin–orbit coupling is left out, which can move the gradients at and beside In and Sn. In our tests it moved some heavy elements' by next to nothing, and Bi's in Bi₂Se₃ by over half.", "The remaining notes are on the crystal's structure and ground state.", "The gap in r²SCAN+rVV10 is typically 20 to 30% too narrow, by our tests."], "values": {"sites": {"K": {"Vzz_1e21_V_per_m2": -2.39, "asymmetry": 0.48, "isotope": "39K", "quadrupole_coupling_size_MHz": 3.48, "highest_NQR_line_MHz": 1.8}, "In": {"Vzz_1e21_V_per_m2": 1.92, "asymmetry": 0.48, "Vzz_axis": "at 79° to its shortest bond (to S)", "isotope": "115In", "quadrupole_coupling_size_MHz": 35.9, "highest_NQR_line_MHz": 5.87}, "Sn": {"Vzz_1e21_V_per_m2": 1.46, "asymmetry": 0.0}, "S1": {"Vzz_1e21_V_per_m2": -2.34, "asymmetry": 0.0, "isotope": "33S", "quadrupole_coupling_size_MHz": 3.93, "highest_NQR_line_MHz": 1.96}, "S2": {"Vzz_1e21_V_per_m2": 5.48, "asymmetry": 0.61, "isotope": "33S", "quadrupole_coupling_size_MHz": 9.2, "highest_NQR_line_MHz": 4.88}}}, "structure": {"cell": {"a": 7.618, "c": 22.252}, "sites": [["K", "9d", 0.5, 0, 0.5], ["In", "9e", 0.5, 0, 0], ["Sn", "3a", 0, 0, 0], ["S", "6c", 0, 0, 0.2686], ["S", "18h", 0.1635, 0.8365, 0.0646]], "relaxed_in": "r²SCAN+rVV10", "starting_structure": "a calculated one from the Alexandria database"}, "ground_state": {"method": "r²SCAN+rVV10", "program": "dft", "energy_above_hull_meV_per_atom": 6, "magnetic_order": "none"}, "notes_on_the_results": {"notes": ["By Löwdin's projections, In's p orbital along the axis of Vzz holds 0.52 electrons, and the two across it 0.52 each on average. These counts move charge from anions to cations, so they compare only between sites with like neighbours, and to about 0.03 electron. In our tests an imbalance of under 0.2 electron followed the gradient poorly."]}, "run_times": {"this_property": ["r²SCAN+rVV10 single point with electric field gradients (15 atoms, 100 k-points): 28 s on 4 vCPUs (Intel Xeon).", "r²SCAN+rVV10 single point (15 atoms, 100 k-points): 37 s on 4 vCPUs (Intel Xeon).", "Together these used 4.3 vCPU-minutes."]}}